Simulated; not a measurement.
{"title": "Hydrogen abstraction by a radical, on α-cristobalite SiO₂(101) with 4.9 single silanols per nm²: first W(NtBu)₂(NMe₂)₂ binds at O–H and loses NMe₂ as HNMe₂; and in this step the radical H takes a hydrogen from the grafted group's NMe₂", "sort": "hydrogen abstraction by a radical", "process": "Steps of this sort occur in a plasma's half-cycle of atomic layer deposition. These molecules and this surface are one of many combinations that were calculated for comparison, and need not be a working process.", "equation": "O–W(NtBu)₂(NMe₂)* + H → O–W(NtBu)₂(NMeCH₂)* + H₂", "notation": "A star marks what is bound to the surface. The atoms before a grafted atom count the surface's hydrogens that its ligands have taken, and it may be bonded to more. NtBu is tert-butylimido and NMe₂ is dimethylamido.", "surface": "α-cristobalite SiO₂(101) with 4.9 single silanols per nm², carrying the product of O–H* + W(NtBu)₂(NMe₂)₂ → O–W(NtBu)₂(NMe₂)* + HNMe₂. Its W atom is bonded to one O of the face's own", "molecules": ["W(NtBu)₂(NMe₂)₂, bis(tert-butylimido)bis(dimethylamido)tungsten (BTBMW)", "H, hydrogen atom"], "series": [{"series": "on α-cristobalite SiO₂(101) with 4.9 single silanols per nm²: first M(NtBu)₂(NMe₂)₂ binds at O–H and loses NMe₂ as HNMe₂; and in this step the radical H takes a hydrogen from the grafted group's NMe₂", "what_changes": "the central atom M", "here": "W"}, {"series": "on α-cristobalite SiO₂(101) with 4.9 single silanols per nm²: first W(NtBu)₂(NMe₂)₂ binds at O–H and loses NMe₂ as HNMe₂; and in this step the radical R takes a hydrogen from the grafted group's NMe₂", "what_changes": "the radical R", "here": "H"}], "method": {"slab": "The slab was cut from the bulk crystal, with two sheets of tetrahedra. Its lowest layers are held at the bulk's places, and their cut bonds are capped with H. Its top was annealed with the learned potential PET-MAD-S 1.6, and r²SCAN+rVV10 then chose among several forms. The cell has r²SCAN+rVV10's own lattice constants. For this record DFT relaxed all but the 40 held atoms of the slab's 149 (WSi₃₂C₁₀H₃₉N₃O₆₄), in a periodic cell of 12.86 by 12.86 Å at 99° (1.63 nm²) that is 27.5 Å high. Any DFT that went into making the slab beforehand, as for its lattice constants, was done in our DFT code, another plane-wave PAW code.", "dft": "Plane-wave PAW DFT in VASP 6.6.1, with a cutoff of 500 eV, the Γ point alone, Gaussian smearing of 0.01 eV and a dipole correction. Each gas is one molecule in a box, at the same cutoff. The PAW datasets are VASP's C_GW_new, H_GW, N_GW_new, O_GW_new, Si and W_sv_GW, whose projectors are applied in real space on slabs. Structures were converged on r²SCAN+rVV10's own forces, to 0.03 eV/Å unless a doubt says otherwise, by our optimiser, in which a learned potential only chooses the next point. Each energy is then a single point from a fresh start, with its total moment held at a whole number. Where a closed shell on a slab had orbitals that polarise easily, or a narrow gap, a start with opposed moments was tried too, and a triplet if that won, if the gap was narrow or, in r²SCAN+rVV10, if one atom had filled and empty levels close together. A molecule with a small gap was tried at other total moments. Other methods began from r²SCAN+rVV10's moments, and on a slab kept an open shell's total. The lowest state is given, and that search can miss a lower one. The values in HSE06-D3(BJ), rev-vdW-DF2 and RPBE are such single points on r²SCAN+rVV10's structures, and not those methods' own minima or saddles. RPBE has no dispersion term, so can put a state that dispersion binds, as it does a large adsorbed molecule, far too high. Short launches in RPBE start each run, seed its spins, and print the charges of r²SCAN+rVV10's orbitals, which they then hold still. Their energies and forces, of which VASP can warn, aren't used.", "search": "The radical was set down by rule at the 2 most open sites, and the path was sought in DFT from there, with no wider search. Each saddle has a negative curvature in DFT, and was followed down on both sides. Another path, or another reaction altogether, may exist.", "zero_point_terms": "They are harmonic, from the vibrations of 6 atoms at and around the reacting bonds, with all the others held. Each is for r²SCAN+rVV10's own states, and needn't suit a method whose value is between others. DFT's are from central differences of 0.03 Å, which soften the turning of an X–H, so that a free H₂'s or HF's reads up to about 200i cm⁻¹. "}, "known_errors": ["This sort of step hasn't been checked against measurements. Where 17 of our saddles' energies from the gas were set against experiments, mostly for small molecules on silicon and metals, r²SCAN+rVV10 was off by 0.38 eV on average (70% of their mean size), and too low in 16. On the same structures the error was 0.30 eV (55%) in rev-vdW-DF2, 0.28 eV (51%) in RPBE. These checks, and any counts of repeated searches, are from calculations in our DFT code, another code. On our DFT code's structures for 81 cases, VASP's barriers and energies differed from that code's by a mean 0.016 eV in r²SCAN+rVV10 (1.4% of their mean size), by 0.009 eV or less in HSE06-D3(BJ) and RPBE (under 1%), and by 0.031 eV in rev-vdW-DF2 (3%). In the 38 quickest of 64 cases that were repeated whole, r²SCAN+rVV10's values differed by a median 0.013 eV (1%). But three of those searches ended with another path or site, and had values up to fourfold, or 1.5 eV, apart.", "In our DFT code, a finer k-mesh moved barriers and reaction energies by under 0.01 eV on average (under 1%), and by 0.17 eV at most.", "Energies are electronic ones, extrapolated to no smearing, with no zero-point, thermal or entropy terms and no spin–orbit coupling. They hold for this slab and coverage, and the slab's size wasn't varied for this case."], "reacting_bonds": {"site_and_mechanism": "from a CH₃ bonded to one N", "bonds_to_form": ["H150–H147"], "bonds_to_break": ["C143–H147"]}, "outcome": "One saddle was found on the path.", "values": [{"quantity": "barrier", "definition": "The energy of the saddle less that of the path's start. That minimum lies above the reactants apart in HSE06-D3(BJ), so there the rise from the gas is larger.", "eV": {"r²SCAN+rVV10": 0.03, "HSE06-D3(BJ)": 0.07, "rev-vdW-DF2": -0.03, "RPBE": -0.01}, "agreement": "The slab's 3 methods with dispersion lie on both sides of zero, and span 0.10 eV.", "zero_point_term_to_add_eV": {"r²SCAN+rVV10": -0.08}}, {"quantity": "saddle's energy from the gas", "definition": "The energy of the saddle less that of the reactants apart. It's negative where the saddle lies below the gas's level.", "eV": {"r²SCAN+rVV10": -0.03, "HSE06-D3(BJ)": 0.13, "rev-vdW-DF2": -0.11, "RPBE": 0.06}, "agreement": "The slab's 3 methods with dispersion disagree on the sign, and span 0.24 eV.", "zero_point_term_to_add_eV": {"r²SCAN+rVV10": -0.07}}, {"quantity": "reverse barrier", "definition": "The energy of the saddle less that of the path's end.", "eV": {"r²SCAN+rVV10": 0.67, "HSE06-D3(BJ)": 0.66, "rev-vdW-DF2": 0.7, "RPBE": 0.73}, "agreement": "The slab's 3 methods with dispersion span 0.04 eV, or 6% of r²SCAN+rVV10's value.", "zero_point_term_to_add_eV": {"r²SCAN+rVV10": 0.01}}, {"quantity": "largest rise", "definition": "Each method's own largest rise from one state to a later one, between the reactants and the products, among the states that it calculated. In r²SCAN+rVV10 it's from the path's end to the products apart.", "eV": {"r²SCAN+rVV10": 0.05, "HSE06-D3(BJ)": 0.13, "rev-vdW-DF2": 0.05, "RPBE": 0.07}, "agreement": "The slab's 3 methods with dispersion span 0.08 eV.", "zero_point_term_to_add_eV": {"r²SCAN+rVV10": -0.02}}, {"quantity": "adsorption energy", "definition": "The energy of the path's start less that of the reactants apart. It's negative where the gas binds, before it reacts. That state is only where the aimed path led, and no other place was searched.", "eV": {"r²SCAN+rVV10": -0.06, "HSE06-D3(BJ)": 0.06, "rev-vdW-DF2": -0.08, "RPBE": 0.07}, "agreement": "The slab's 3 methods with dispersion disagree on the sign, and span 0.14 eV. RPBE, without dispersion, has the opposite sign to r²SCAN+rVV10.", "zero_point_term_to_add_eV": {"r²SCAN+rVV10": 0.01}}, {"quantity": "reaction energy", "definition": "The energy of the products apart less that of the reactants apart. It's negative where the step releases energy. The surface after was relaxed from this path's end, and may not be in its lowest form.", "eV": {"r²SCAN+rVV10": -0.66, "HSE06-D3(BJ)": -0.46, "rev-vdW-DF2": -0.76, "RPBE": -0.69}, "agreement": "The slab's 3 methods with dispersion agree on the sign, and span 0.30 eV, or 45% of r²SCAN+rVV10's value. RPBE, without dispersion, has the same sign as r²SCAN+rVV10.", "zero_point_term_to_add_eV": {"r²SCAN+rVV10": -0.1}}, {"quantity": "reaction energy before anything leaves", "definition": "The energy of the path's end less that of the reactants apart.", "eV": {"r²SCAN+rVV10": -0.7, "HSE06-D3(BJ)": -0.53, "rev-vdW-DF2": -0.81, "RPBE": -0.67}, "agreement": "The slab's 3 methods with dispersion agree on the sign, and span 0.28 eV, or 40% of r²SCAN+rVV10's value. RPBE, without dispersion, has the same sign as r²SCAN+rVV10.", "zero_point_term_to_add_eV": {"r²SCAN+rVV10": -0.08}}, {"quantity": "desorption energy of what leaves", "definition": "The energy of the products apart less that of the path's end. It includes the surface's relaxation afterwards, and no barrier to it was searched for.", "eV": {"r²SCAN+rVV10": 0.05, "HSE06-D3(BJ)": 0.07, "rev-vdW-DF2": 0.05, "RPBE": -0.02}, "agreement": "The slab's 3 methods with dispersion agree on the sign, and span 0.02 eV.", "zero_point_term_to_add_eV": {"r²SCAN+rVV10": -0.02}}], "rate_constants": {"about": "log₁₀ of rates in s⁻¹ over one saddle at one site, by harmonic transition-state theory. Each takes its method's energies, and r²SCAN+rVV10's quantum vibrations of the atoms that the zero-point terms cover, with those under 50 cm⁻¹ raised to that. The spread is that of the methods with dispersion. It isn't the whole error, since tunnelling, other paths, anharmonic motion and the other atoms' entropy are left out. None is given where a barrier is too low for the theory, or from a molecule that the method binds by under 3kT. They haven't been checked against measurements, and aren't rates of growth or etching.", "tables": [{"of": "From the gas over the saddle. It's for a free site and an ideal gas at 1 Torr, and holds while adsorbed molecules mostly desorb again. None is given where they would mostly fill the site.", "rates": [{"celsius": 100, "log10_per_second": {"r²SCAN+rVV10": null, "HSE06-D3(BJ)": 5.0, "rev-vdW-DF2": null, "RPBE": null}}, {"celsius": 200, "log10_per_second": {"r²SCAN+rVV10": null, "HSE06-D3(BJ)": 5.1, "rev-vdW-DF2": null, "RPBE": null}}, {"celsius": 300, "log10_per_second": {"r²SCAN+rVV10": null, "HSE06-D3(BJ)": 5.2, "rev-vdW-DF2": null, "RPBE": null}}, {"celsius": 400, "log10_per_second": {"r²SCAN+rVV10": null, "HSE06-D3(BJ)": 5.3, "rev-vdW-DF2": null, "RPBE": null}}]}]}, "notes": ["A separate search over sites and conformers found no product of this equation alone that lies more than 0.05 eV below this path's.", "HSE06-D3(BJ)'s exact exchange is on VASP's coarser grid (PRECFOCK = Fast). "], "states": {"about": "All of these are r²SCAN+rVV10's, unless a key names another method. An atom's number is its place in the cell, and a bonded neighbour is any atom within about 1.3 times the sum of the covalent radii, which at a saddle can be a mere contact. Energies count from the surface before the step, with any arriving gas far away. An imaginary wavenumber is from DFT's curvature along a direction that the optimiser's model gave, so its size is roughly a lower limit. Stiff vibrations are the harmonic ones above 1300 cm⁻¹, of the atoms around the reacting bonds alone. An atom's moment is that within its Voronoi cell. A slab's gap and edges are those of the whole thin slab at its k-points, surface states and underside included, so they aren't the material's own. Where a molecule has no bound empty level, its LUMO is a state of its box. The dipole is the whole cell's, and is positive where its positive end is on top. Bader's charges are from VASP's smooth valence density, in basins that critic2 found, and in tests lay up to 0.23 e from those of our DFT code (about 6% of Si's, and 10% of H's). ", "in_order": [{"state": "the surface before the step", "is": "a minimum", "lengths_Å": {"C143–H147": 1.1}, "stiff_vibrations_per_cm": [1437, 1476, 1485, 2973, 3031, 3124], "bonded_neighbours_Å": {"C143": "H149 1.09, H148 1.10, H147 1.10, N142 1.45", "H147": "C143 1.10"}, "bader_charges_e": {"C143": 0.39, "H147": 0.0}, "gap_eV": {"r²SCAN+rVV10": 4.19, "HSE06-D3(BJ)": 5.08}, "band_edges_from_the_vacuum_eV": {"r²SCAN+rVV10": {"highest_filled": -5.58, "lowest_empty": -1.39}, "HSE06-D3(BJ)": {"highest_filled": -6.15, "lowest_empty": -1.07}}, "dipole_e_Å": 0.42}, {"state": "the arriving gas", "is": "an atom of H", "bonded_neighbours_Å": {"H150": "none"}, "bader_charges_e": {"H150": 0.0}, "moments_muB": {"molecule": 1.0, "H150": 1.0}}, {"state": "the path's start", "is": "a minimum", "energy_eV": -0.06, "lengths_Å": {"H150–H147": 1.52, "C143–H147": 1.13}, "stiff_vibrations_per_cm": [1420, 1441, 1459, 2524, 3016, 3126], "bonded_neighbours_Å": {"C143": "H149 1.09, H148 1.10, H147 1.13, N142 1.44", "H147": "C143 1.13", "H150": "none"}, "bader_charges_e": {"C143": 0.36, "H147": 0.04, "H150": -0.05}, "moments_muB": {"cell": 1.0, "H150": 0.83}, "gap_eV": {"r²SCAN+rVV10": 2.48, "HSE06-D3(BJ)": 3.47}, "dipole_e_Å": 0.31}, {"state": "the saddle", "is": "a saddle", "energy_eV": -0.03, "lengths_Å": {"H150–H147": 1.1, "C143–H147": 1.23}, "angles_deg": {"C143–H147–H150": 177}, "imaginary_wavenumber_per_cm": 837, "stiff_vibrations_per_cm": [1343, 1353, 1382, 1461, 3022, 3137], "bonded_neighbours_Å": {"C143": "H149 1.09, H148 1.10, H147 1.23, N142 1.42", "H147": "C143 1.23", "H150": "none"}, "bader_charges_e": {"C143": 0.36, "H147": 0.07, "H150": -0.1}, "moments_muB": {"cell": 1.0, "H150": 0.61, "C143": 0.19}, "gap_eV": {"r²SCAN+rVV10": 2.07, "HSE06-D3(BJ)": 2.82}, "dipole_e_Å": 0.18}, {"state": "the path's end", "is": "a minimum", "energy_eV": -0.7, "lengths_Å": {"H150–H147": 0.75, "C143–H147": 2.74}, "stiff_vibrations_per_cm": [1474, 3131, 3262, 4324], "bonded_neighbours_Å": {"C143": "H149 1.08, H148 1.08, N142 1.36", "H147": "H150 0.75", "H150": "H147 0.75"}, "bader_charges_e": {"C143": 0.42, "H147": 0.03, "H150": -0.04}, "moments_muB": {"cell": 1.0, "C143": 0.49, "W112": 0.18}, "gap_eV": {"r²SCAN+rVV10": 1.55, "HSE06-D3(BJ)": 2.18}, "dipole_e_Å": 0.37}, {"state": "the surface after the step", "is": "a minimum", "stiff_vibrations_per_cm": [1474, 3133, 3266], "bonded_neighbours_Å": {"C143": "H149 1.08, H148 1.08, N142 1.36"}, "bader_charges_e": {"C143": 0.41}, "moments_muB": {"cell": 1.0, "C143": 0.5, "W112": 0.18}, "gap_eV": {"r²SCAN+rVV10": 1.56, "HSE06-D3(BJ)": 2.2}, "band_edges_from_the_vacuum_eV": {"r²SCAN+rVV10": {"highest_filled": -3.91, "lowest_empty": -2.35}, "HSE06-D3(BJ)": {"highest_filled": -4.29, "lowest_empty": -2.09}}, "dipole_e_Å": 0.4}, {"state": "the leaving gas", "is": "a molecule of H₂", "lengths_Å": {"H150–H147": 0.74}, "stiff_vibrations_per_cm": [4383], "bonded_neighbours_Å": {"H147": "H150 0.74", "H150": "H147 0.74"}, "bader_charges_e": {"H147": 0.0, "H150": 0.0}, "homo_lumo_gap_eV": {"r²SCAN+rVV10": 10.86, "HSE06-D3(BJ)": 11.46}}]}, "structures": {"about": "Positions in Å of the reacting groups and the atoms that hold them, with the vacuum along +z. The slab is periodic in its plane, so two bonded atoms may be printed a cell apart. The minima and saddles are r²SCAN+rVV10's.", "the path's start": "N142 -0.46 11.88 16.26; C143 -1.05 13.09 16.79; H147 -1.21 12.98 17.90; H148 -2.04 13.26 16.34; H149 -0.41 13.95 16.62; H150 -1.34 12.66 19.38", "the saddle": "N142 -0.49 11.82 16.19; C143 -1.09 12.98 16.76; H147 -1.22 12.81 17.96; H148 -2.11 13.14 16.40; H149 -0.47 13.87 16.66; H150 -1.33 12.60 19.05", "the path's end": "N142 -0.50 11.88 16.17; C143 -1.09 13.04 16.56; H147 -0.14 12.16 18.98; H148 -2.14 13.03 16.82; H149 -0.50 13.94 16.59; H150 0.17 11.71 19.49"}, "run_times": ["search for the lowest product with the learned potential PET-MAD and D3(BJ), 2 runs (150 to 159 atoms): 631 to 1,139 s each on 16 vCPUs (AMD EPYC, Intel Xeon).", "first guesses at the step's saddles with the learned potential PET-MAD and D3(BJ) (159 atoms): 1,074 s on 16 vCPUs (AMD EPYC).", "relaxations with a learned potential, and not DFT (149 atoms): 53 s on one shared H100.", "checks of the proposed structures with the learned potential PET-MAD and D3(BJ) (159 atoms): 117 s on 8 vCPUs (AMD EPYC).", "r²SCAN+rVV10 relaxation in VASP, with the learned potential PET-MAD choosing the steps (112 atoms): 765 s on 16 vCPUs (AMD EPYC).", "r²SCAN+rVV10 single point in VASP, after a rough start in RPBE, 14 runs (112 to 150 atoms): 283 to 1,825 s each on 32 vCPUs (AMD EPYC, Intel Xeon).", "r²SCAN+rVV10 relaxation of a molecule in VASP, with the learned potential PET-MAD choosing the steps, 5 runs (1 to 47 atoms): 59 to 4,562 s each on 8 vCPUs (AMD EPYC, Intel Xeon).", "r²SCAN+rVV10 single point of a molecule in VASP, after a rough start in RPBE, 3 runs (1 to 47 atoms): 81 to 547 s each on 8 vCPUs (AMD EPYC, Intel Xeon).", "r²SCAN+rVV10 relaxation in VASP, with the learned potential PET-MAD choosing the steps, 10 runs (148 to 149 atoms): 616 to 4,121 s each on 32 vCPUs (AMD EPYC, Intel Xeon).", "r²SCAN+rVV10 search for saddles and their ends in VASP, with the learned potential PET-MAD choosing the steps (150 atoms): 7,699 s on 32 vCPUs (AMD EPYC).", "rev-vdW-DF2 single point of a molecule in VASP, after a rough start in RPBE, 2 runs (1 to 2 atoms): 39 to 63 s each on 8 vCPUs (AMD EPYC, Intel Xeon).", "RPBE single point of a molecule in VASP, after a rough start in RPBE, 2 runs (1 to 2 atoms): 21 to 33 s each on 8 vCPUs (AMD EPYC, Intel Xeon).", "HSE06-D3(BJ) single point of a molecule in VASP, after a rough start in RPBE, 2 runs (1 to 2 atoms): 26 to 40 s each on 8 vCPUs (AMD EPYC, Intel Xeon).", "rev-vdW-DF2 single point in VASP, after a rough start in RPBE, 5 runs (148 to 150 atoms): 509 to 922 s each on 16 vCPUs (AMD EPYC, Intel Xeon).", "RPBE single point in VASP, after a rough start in RPBE, 5 runs (148 to 150 atoms): 376 to 698 s each on 16 vCPUs (AMD EPYC, Intel Xeon).", "HSE06-D3(BJ) single point in VASP, after a rough start in RPBE, 5 runs (148 to 150 atoms): 1,237 to 5,599 s each on 32 vCPUs (AMD EPYC).", "r²SCAN+rVV10 force constants by finite differences in VASP, 5 runs (148 to 150 atoms): 2,390 to 8,642 s each on 32 vCPUs (AMD EPYC, Intel Xeon).", "r²SCAN+rVV10 force constants by finite differences in VASP, 2 runs (1 to 2 atoms): 309 to 332 s each on 8 vCPUs (AMD EPYC)."]}